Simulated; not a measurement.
{"formula": "ReB2", "space_group": "P6_3/mmc", "property": "the elastic constants, and the bulk, shear and Young's moduli", "method": {"name": "small strains, starting from the crystal as relaxed in r²SCAN", "program": "VASP 6.6.1", "run_in": "r²SCAN", "as_run": ["VASP strained the relaxed crystal, in r²SCAN."], "in_general": "The cell is strained slightly along each independent direction, its atoms are relaxed, and the elastic constants are read from the stresses, in the ground state's own method and magnetic order. The moduli are Hill's means for a dense polycrystal at 0 K. They say how a perfect crystal gives at first, and nothing of when it yields or breaks. Our DFT code, VASP or ABINIT gives the forces and stresses, and our own scripts fit the constants to them. Outside our DFT code they also relax the atoms, and they correct VASP's stress for its cutoff."}, "notes": ["VASP strained the relaxed crystal, in r²SCAN."], "structure": {"cell": {"a": 2.902, "c": 7.461}, "sites": [["Re", "2c", "1/3", "2/3", 0.25], ["B", "4f", "1/3", "2/3", 0.5482]], "relaxed_in": "r²SCAN", "starting_structure": "a measured one from the Crystallography Open Database"}, "values": {"bulk_modulus_in_GPa": 355, "shear_modulus_in_GPa": 292, "Young's_modulus_in_GPa": 688}, "notes_on_the_results": {"notes": ["Elastic constants in GPa (atoms relaxed under strains of about 2%, x along a and y in the plane of a and b): C₁₁ = 675, C₁₂ = 159, C₁₃ = 127, C₃₃ = 1079, C₄₄ = 278.", "A polycrystal, by Hill's mean: bulk modulus 355 GPa, shear modulus 292 GPa, Young's modulus 688 GPa, Poisson's ratio 0.18."]}, "run_times": {"this_calculation": ["The learned potential PET-OMat, finite-difference Hessian to precondition DFT's relaxation, 4 runs (6 atoms): 9 to 10 s each on 4 vCPUs (AMD EPYC), summing to 38 s.", "VASP, r²SCAN relaxation in a fixed cell for the elastic constants, 2 runs (6 atoms, 4,761 k-points): 1.7 min (2 steps) and 2.8 min (3 steps) on 16 vCPUs (AMD EPYC).", "VASP, r²SCAN relaxation in a fixed cell for the elastic constants, 2 runs (6 atoms, 4,761 k-points, 3 steps): 9.1 to 9.3 min each on 32 vCPUs (AMD EPYC).", "Together these used 11 vCPU-hours."]}}